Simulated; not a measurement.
{"formula": "ScTiCo2Sb2", "space_group": "Pmn2_1", "property": "band gap", "method": {"name": "HSE06, without phonons or spin–orbit coupling", "program": "dft", "known_error": "In our tests HSE06 closed several narrow gaps, of up to 0.3 eV, and an optical one of 0.75 eV. A zero can also be false where the real crystal has a lower symmetry."}, "notes": ["The run keeps the crystal's symmetry, so it could miss a gap that needs orbitals or charges to order.", "The remaining notes are on the crystal's structure and ground state.", "r²SCAN puts the magnetic metals Cr, Fe and Co too low in energy beside many of their compounds, so one that has been made can seem unstable, most of all where that element is among its competing phases."], "caution": "Some of these results are doubtful; see the notes after them.", "structure": {"cell": {"a": 4.22, "b": 8.429, "c": 5.965}, "sites": [["Sc", "2a", 0, 0.1269, 0], ["Ti", "2a", 0, 0.6234, 0.0103], ["Co", "2a", 0, 0.3831, 0.2626], ["Co", "2a", 0, 0.8633, 0.242], ["Sb", "2a", 0, 0.1284, 0.4978], ["Sb", "2a", 0, 0.6218, 0.5138]], "relaxed_in": "r²SCAN", "starting_structure": "a calculated one from the Open Quantum Materials Database"}, "values": {"band_gap_eV": 0.0, "sizes_of_the_largest_moments_within_atomic_spheres_μB": {"Co": 1.27, "Ti": 0.76, "Sc": 0.14}}, "ground_state": {"method": "r²SCAN", "program": "dft", "energy_above_hull_meV_per_atom": 83, "band_gap_eV": 0.0, "band_gap_with_spin_orbit_eV": 0.0, "magnetic_order": "ferromagnetic", "kind_of_order_is_decided_in_this_method": false}, "notes_on_the_results": {"notes": ["Neither spin has a gap at the Fermi level in HSE06.", "The moments change markedly in HSE06: one on Co is 1.27 μB, against 0.24 μB in r²SCAN.", "In a metal a hybrid usually overstates the moments of d electrons, so the larger moment needn't be the right one.", "HSE06's run for the gap ends with other moments than the ground state's: the net moment per formula unit goes from 0.46 to 0.90 μB, the moment on one Ti goes from 0.06 to 0.76 μB and some moments are opposed to the others.", "The remaining notes are on the crystal's structure and ground state.", "The magnetic order is undecided, since the lowest states are too close to rank with confidence. DFT often gives a metal weak moments that the real one lacks, so this one's may not be real."]}, "run_times": {"this_property": ["HSE06 single point with band energies (12 atoms, 108 k-points, bands at 11 k-points, spin-polarised): 3.9 min on 16 vCPUs (AMD EPYC)."]}}